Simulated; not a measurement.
{"formula": "PbSe", "space_group": "Fm-3m", "property": "an insulator's quasiparticle gap, as photoemission measures it", "method": {"name": "a repeat of G₀W₀, starting from the crystal as relaxed in r²SCAN+rVV10", "program": "VASP 6.6.1", "settings": {"start": "r²SCAN"}, "as_run": ["G₀W₀ was repeated only on a coarser k-mesh and with the smaller bases, with no estimate of the repeat's own error. The corrections for finer meshes and for the largest basis are our DFT code's in both results, and are unchecked."], "by_quantity": ["band gap, least direct gap: G₀W₀ from r²SCAN"], "the_first_calculation_in_general": "One step of many-body perturbation theory corrects a starting functional's band edges for screened exchange and correlation. Excitons, phonons and spin–orbit coupling, which usually lower absorption edges, are left out. Started from r²SCAN it averaged 0.1 eV above 24 simple solids' measured gaps, and started from HSE06 0.3, scattering by 0.2. From r²SCAN, shallow filled d levels left gaps too narrow, by 1.4 eV in CuCl and 0.5 in ZnO, probably partly because our basis is incomplete. Our DFT code calculates the quasiparticle levels. Our own scripts extrapolate them in plane waves and k-points, interpolate the corrections onto the crystal's denser bands, and for heavy atoms may estimate spin–orbit coupling from its effect in r²SCAN."}, "notes": ["VASP repeated G₀W₀ from r²SCAN on the ground state's structure, with its own PAW files, on 128 k-points. VASP also repeated the runs that extrapolate the basis, up to a cutoff of 400 eV in the screening, on a coarse mesh. The corrections for finer meshes and higher cutoffs are our DFT code's."], "caution": "Some of these results are doubtful; see the notes after them.", "structure": {"cell": {"a": 6.14}, "sites": [["Pb", "4a", 0, 0, 0], ["Se", "4b", 0.5, 0.5, 0.5]], "relaxed_in": "r²SCAN+rVV10", "starting_structure": "a measured one from the Crystallography Open Database"}, "values": {"band_gap_by_G₀W₀_from_r²SCAN_in_eV": 0.89, "least_direct_gap_by_G₀W₀_from_r²SCAN_in_eV": 0.89, "excess_of_the_least_direct_gap_over_the_band_gap_by_G₀W₀_from_r²SCAN_in_eV": 0}, "notes_on_the_results": {"notes": ["Band gap by G₀W₀: 0.89 eV with VASP's runs in place of those of our DFT code, against 0.87 from our DFT code alone.", "G₀W₀ was repeated only on a coarser k-mesh and with the smaller bases, with no estimate of the repeat's own error. The corrections for finer meshes and for the largest basis are our DFT code's in both results, and are unchecked."]}, "run_times": {"this_calculation": ["VASP, G₀W₀@r²SCAN quasiparticle energies with their ground state, 4 runs (2 atoms): from 42 s (2×2×2 k-mesh, 160 bands, 100 eV screening cutoff) to 5.9 min (2×2×2 k-mesh, 1,072 bands, 400 eV screening cutoff) on 16 vCPUs, summing to 13 min."]}}